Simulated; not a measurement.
{"formula": "Cu3O2(BO3)", "space_group": "P2_1/c", "property": "effective masses", "method": {"name": "r²SCAN without spin–orbit coupling or phonons, as the bare bands' conductivity masses, averaged over each edge's carriers at 300 K", "program": "The DFT code and BoltzTraP2 26.3.1", "known_error": "We have no test on magnets, whose masses depend strongly on the functional."}, "notes": ["A carrier's mass is the harmonic mean over directions.", "The distance to the next band is the least at one k-point, among the states within 0.1 eV of the edge.", "The moments are held in their order, which a real crystal may have lost at 300 K. Another order, even of nearly the same energy, can halve or double a heavy mass.", "Coordinates of k are in the reciprocal axes of the conventional cell.", "The remaining notes are on the crystal's structure and ground state.", "r²SCAN can choose the wrong magnetic order, or give one to a crystal that really has none."], "caution": "Some of these results are doubtful; see the notes after them.", "values": {"electron_mass_mₑ": 1.0, "electron_masses_by_direction_mₑ": {"at 32° from [101]": 0.55, "along b": 0.9, "at 21° from [10−1]": 32}, "electron_density_of_states_mass_mₑ": 3.2, "effective_density_of_conduction_states_at_300_K_per_cm3": 1.4e+20, "conduction_bottom_at": "near k = (0.19, 0, −0.55)", "distance_to_the_next_conduction_band_of_its_spin_eV": 0.14, "hole_mass_mₑ": 2.3, "hole_masses_by_direction_mₑ": {"at 34° from [101]": 1.2, "along b": 2.8, "at 20° from [10−1]": 9.6}, "hole_density_of_states_mass_mₑ": 3.3, "effective_density_of_valence_states_at_300_K_per_cm3": 1.5e+20, "valence_top_at": "Γ", "distance_to_the_next_valence_band_of_its_spin_eV": 0.01}, "structure": {"cell": {"a": 3.238, "b": 11.666, "c": 9.705, "beta": 101.54}, "sites": [["Cu", "2a", 0, 0, 0], ["Cu", "2d", 0.5, 0, 0.5], ["Cu", "4e", -0.0069, 0.2192, 0.4934], ["Cu", "4e", 0.509, 0.6157, 0.262], ["B", "4e", 0.4797, 0.6371, 0.7442], ["O", "4e", -0.1156, 0.0767, 0.3947], ["O", "4e", 0.0459, 0.1439, 0.0909], ["O", "4e", 0.475, 0.7388, 0.6716], ["O", "4e", 0.4325, 0.537, 0.6669], ["O", "4e", 0.4712, 0.1385, 0.6131]], "relaxed_in": "r²SCAN", "starting_structure": "a calculated one from the Materials Project"}, "ground_state": {"method": "r²SCAN", "program": "dft", "energy_above_hull_meV_per_atom": 28, "magnetic_order": "antiferromagnetic"}, "notes_on_the_results": {"notes": ["HSE06 puts the conduction bottom at zone-boundary point k = (0.5, 0, −0.5), so the electrons' masses may differ from these.", "The gap of these bands, 0.10 eV, is well under HSE06's, 1.23, but HSE06 can overstate the gaps of such compounds, so either may be the nearer.", "The real crystal may be a metal, without these band edges.", "The remaining notes are on the crystal's structure and ground state.", "The crystal's relaxation moved far from the starting structure.", "Without a U, the gap in r²SCAN of a compound with moments on an open d shell can be several times too narrow."]}, "run_times": {"this_property": ["r²SCAN single point with band energies, 9 runs (36 atoms, 108 k-points, spin-polarised): from 49 s (bands at 1 k-point) to 2.2 min (bands at 139 k-points) on 16 vCPUs (AMD EPYC), summing to 15 min.", "BoltzTraP2, band interpolation and Boltzmann transport (36 atoms, 14 bands, 572 irreducible k-points): 11 s on 4 vCPUs (AMD EPYC).", "Together these used 3.9 vCPU-hours."]}}